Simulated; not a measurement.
{"formula": "CaAg6F12", "space_group": "P-1", "property": "orbital make-up of the electronic states", "method": {"name": "r²SCAN, with Löwdin's projections of the states", "program": "our DFT code", "known_error": "In our tests on 61 crystals, our DFT code and VASP agreed within 0.05 eV on a centre and 1 point on a share nine times in ten, but another choice of orbitals often changes a share by 10 to 60% of itself, and typically moves a centre by 0.1 eV, or by 0.3 for an early metal's d and 0.7 for a metal's p."}, "notes": ["Our DFT code projects the states on free atoms' orbitals, made orthogonal by Löwdin's method, and our own script averages over energy, so counts and shares are approximate.", "A shell's centre is the mean energy of the middle 80% of its filled states, over all its element's atoms, and its marks are the means around their 10% and 90% points. Its count includes its share of the bonds, so a formally empty shell has one too.", "What a shell has below the lowest energy that is counted, as in the 2s bands of N, O and F, is left out, so its count can be short.", "Energies are from the valence-band top, and states are counted down to −12 eV. A shell may have gaps between its marks, so its centre is a mean and needn't be a level. Weight in a distant band can pull a mark far out, and the centre too.", "The shares of the highest filled and the lowest empty state are means over any states that are degenerate with them. Those within 0.3 eV can differ, since a flatter band nearby can outweigh that state.", "The rest of the states lies in shells that aren't named, such as most elements' outer s, or in no orbital, as between the atoms. Most metals' empty p shells aren't projected on, so their neighbours' counts and shares take in part of that weight.", "The empty d shell of Ca is projected on for the shares, and not for the counts.", "The d shell of Ca is wide enough to take in part of the neighbours' states, so its weight in the filled states can be too high.", "The remaining notes are on the crystal's structure and ground state.", "r²SCAN can choose the wrong magnetic order, or give one to a crystal that really has none."], "caution": "The crystal's structure or ground state is in some doubt; see the notes after the results.", "values": {"filled_shells": {"Ag 4d": {"electrons_per_atom": 9.5, "centre_eV": -2.16, "lower_mark_eV": -5.0, "upper_mark_eV": -0.5}, "F 2p": {"electrons_per_atom": 5.7, "centre_eV": -3.72, "lower_mark_eV": -5.3, "upper_mark_eV": -1.5}}, "shares_within_0.3_eV_of_the_valence_band_top_percent": {"Ag 4d": 73, "F 2p": 25, "the rest": 1}, "shares_within_0.3_eV_of_the_conduction_band_bottom_percent": {"Ag 4d": 60, "F 2p": 37, "the rest": 3}, "shares_of_the_highest_filled_state_percent": {"Ag 4d": 68, "F 2p": 30, "the rest": 1}, "shares_of_the_lowest_empty_state_percent": {"Ag 4d": 62, "F 2p": 35, "the rest": 3}}, "structure": {"cell": {"a": 6.441, "b": 6.745, "c": 7.038, "alpha": 99.91, "beta": 98.64, "gamma": 103.53}, "sites": [["Ag", "2i", 0.1026, 0.272, 0.5969], ["Ag", "2i", 0.3241, 0.6064, 0.1226], ["Ag", "2i", 0.4113, 0.8493, 0.6862], ["Ca", "1a", 0, 0, 0], ["F", "2i", 0.0102, 0.1819, 0.2935], ["F", "2i", 0.1117, 0.3028, 0.9003], ["F", "2i", 0.1949, 0.6419, 0.4259], ["F", "2i", 0.3273, 0.9471, 0.0954], ["F", "2i", 0.3619, 0.1269, 0.6007], ["F", "2i", 0.4441, 0.5893, 0.7947]], "relaxed_in": "r²SCAN", "starting_structure": "a calculated one from the Alexandria database"}, "ground_state": {"method": "r²SCAN", "program": "our DFT code", "energy_above_hull_meV_per_atom": 42, "magnetic_order": "antiferromagnetic"}, "notes_on_the_results": {"notes": ["The remaining notes are on the crystal's structure and ground state.", "The crystal's relaxation moved far from the starting structure.", "The crystal's relaxation began in space group R-3 with 19 atoms in the primitive cell, and didn't keep that symmetry.", "Without a U, the gap in r²SCAN of a compound with moments on an open d shell can be several times too narrow."]}, "run_times": {"this_property": ["Our DFT code, r²SCAN single point with density of states, 2 runs (19 atoms, 5×5×5 k-mesh, 648-point k-mesh for the density of states, spin-polarised): 5.5 to 6.7 min each on 16 vCPUs (Intel Xeon).", "Of these, the runs added for the analysis of the shells (methods run: r²SCAN) used 88 vCPU-minutes.", "Of these, the runs added for the analysis of the band edges (methods run: r²SCAN) used 1.8 vCPU-hours.", "A calculation may also rest on runs that weren't added for it."]}}